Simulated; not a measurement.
{"subject": "Segregation of Cu as an interstitial to the Σ5 (210)[001] symmetric tilt boundary of TiN (rock salt)", "series": ["Guests as interstitials at the Σ5 (210)[001] symmetric tilt boundary of TiN (rock salt), in which the guest changes", "Cu as an interstitial at the grain boundaries of TiN (rock salt), in which the boundary changes"], "method": "Plane-wave PAW r²SCAN, at a cutoff of 510 eV, with no spin–orbit coupling, zero-point energy or entropy. The periodic cell has 208 sites and one guest for every 0.80 nm² of the boundary, 8.5 Å from its images. Its size is fixed, and its second boundary, whose atoms are held, is 13.3 Å away. The learned potential PET-MAD proposed forms at the boundary from 52 starts. r²SCAN relaxed 1 of those forms, mostly the likeliest to be lowest. The perfect crystal, in a cell of 128 sites, was searched likewise. Throughout, the perfect crystal included, the guest is an added atom. It may prefer another sort of site, which isn't compared here. A guest beside a vacancy wasn't tried, and a large one may lie lower there. Relaxations ran to 0.015 eV/Å, looser than the program's default, on 5 k-points with a Gaussian smearing of 0.25 eV. Each energy is a single point on 28 k-points, at a smearing of 0.15 eV, with a search for lower electronic states, extrapolated to no smearing. In those the program solves a few k-points and interpolates to the rest, which isn't its default, and the search's trials take a coarser mesh. The other cells' meshes are about as dense. The other methods are such single points on r²SCAN's lowest structures, scaled to their own volume of TiN: PBEsol (480 eV, lengths × 0.9931) and RPBE (480 eV, lengths × 1.01). Neighbours are an element's atoms up to 1.25 times as far as its nearest. A segregation energy is a form's energy less that of the guest's lowest form in the perfect crystal, so a negative one means that the boundary binds it. The perfect crystal's lowest form was also relaxed in r²SCAN in a cell of 432 sites. That changes its lowest energy by -0.12 eV in r²SCAN, and the segregation energies count from there. PBEsol and RPBE take r²SCAN's change. Whether the guest would dissolve or precipitate isn't tested.", "known_errors": "In our tests on 6 cases in conducting compounds, twice the area moved the lowest segregation energy by 0.03 eV on average (3% of the mean size, and at most 0.05 eV), and the change in the work of separation by 0.02 eV on average (2% of the mean size, and at most 0.03 eV). Harder searches on other potentials found a form over 0.05 eV lower, in the bulk or at the boundary, in 1 of 20 random cases, and on the faces in 1 of 20. The wider cells were of NiAl, RuAl and TiN, the searches were in those, ZrN and TaN, and neither had a silicide or an antisite. An added guest in a conducting compound has many forms. ", "lab_check": "Too few measurements could be compared to pass or fail our segregation energies in conducting compounds. Against the only one, a loosely measured free energy in NiAl, r²SCAN bound the guest too strongly, by 438% of the measured size.", "clean_boundary": {"method": "r²SCAN", "crystal": "rock salt", "sigma": 5, "disorientation_deg": 36.87, "energy_J_m2": 1.81, "excess_volume_A": 0.96, "work_of_separation_J_m2": 2.73, "roomiest_hole_radius_A": 2.38, "roomiest_hole_radius_in_the_bulk_A": 1.83, "repeat_in_coincidence_cells": 1, "found_by": "A search of 659 trials on interatomic potentials, ranked by the learned PET-MAD, varied the grains' slide, the boundary's number of atoms and its repeat, at the crystal's composition. r²SCAN relaxed the lowest candidates, and this is the lowest of those that ended soundly, or the simplest that ties with it."}, "in_the_perfect_crystal": [{"form": "interstitial", "r²SCAN": {"nearest_site_of_the_clean_cell_A": 1.83, "guest_to_neighbours_A": {"N": [1.92, 1.92, 1.92, 1.92], "Ti": [2.19, 2.2, 2.2, 2.2]}, "guest_Voronoi_volume_A3": 7.3, "largest_move_of_the_host_A": 0.36, "guest_Bader_charge_e": 0.48, "guest_Hirshfeld_moment_muB": 0.0}, "PBEsol": {"guest_Hirshfeld_moment_muB": 0.0}, "RPBE": {"guest_Hirshfeld_moment_muB": 0.0}}], "at_the_boundary": [{"form": "interstitial, 0.4 Å from the plane", "such_places_per_nm2": 9.99, "r²SCAN": {"nearest_site_of_the_clean_cell_A": 1.74, "guest_to_neighbours_A": {"N": [1.89, 2.02], "Ti": [2.52, 2.55, 2.64, 2.69, 2.87, 2.87, 2.98, 2.98]}, "guest_Voronoi_volume_A3": 14.5, "largest_move_of_the_host_A": 0.17, "guest_Bader_charge_e": -0.32, "guest_Hirshfeld_moment_muB": 0.0, "segregation_energy_eV": -6.92}, "PBEsol": {"guest_Hirshfeld_moment_muB": 0.0}, "RPBE": {"guest_Hirshfeld_moment_muB": 0.0}}], "lowest_form": {"segregation_energy_eV": {"r²SCAN": -6.92, "PBEsol": -6.97, "RPBE": -6.43}, "agreement": "The methods agree on the sign. In r²SCAN, PBEsol and RPBE the boundary binds the guest. They span 0.54 eV, or 8% of the largest."}, "cohesion": {"method": "The cell is parted at the weakest cut that was found for the clean boundary (others may be as weak) by 13 Å of vacuum, with a dipole correction, and relaxed. The change in the work of separation is the guest's energy on the faces less that in its lowest form at the boundary (Rice and Wang's measure), so a positive one strengthens it and a negative one embrittles it. This is ideal brittle parting, with no plasticity, and it matters only as far as the guest gathers there. r²SCAN relaxed 2 of the potential's forms on the faces.", "lab_check": "Too few measurements could be compared to pass or fail our changes to cohesion in conducting compounds. r²SCAN had the right sign for 0 of 2 guests that mechanical tests find to strengthen NiAl's boundaries, or for 2 of 2 with the guest left where the cut finds it. No other compound was checked.", "with_the_guest_in_its_lowest_form_on_or_just_under_either_face": {"form": "added, 0.6 Å beyond the outermost plane of a face that ends in N and Ti", "r²SCAN": {"guest_to_neighbours_A": {"N": [1.88, 1.95]}, "largest_move_of_the_host_A": 0.12, "guest_Bader_charge_e": -0.05, "guest_Hirshfeld_moment_muB": 0.24, "change_in_work_function_eV": 0.67, "segregation_energy_eV": -6.6}, "PBEsol": {"guest_Hirshfeld_moment_muB": 0.0}, "RPBE": {"guest_Hirshfeld_moment_muB": 0.0}, "change_in_work_of_separation_eV_per_guest": {"r²SCAN": 0.32, "PBEsol": 0.34, "RPBE": 0.15}, "at_this_coverage": {"r²SCAN": {"J_m2": 0.06, "percent_of_the_clean_work": 2.3}}, "agreement": "The methods agree on the sign. In r²SCAN, PBEsol and RPBE it raises the work of separation of the boundary. They span 0.19 eV, or 56% of the largest."}, "with_the_guest_left_where_that_cut_finds_it": "the same form"}, "structure": {"about": "The lowest form at the boundary, relaxed in r²SCAN, in Å, from the guest outwards. The boundary is normal to z.", "cell": [[8.464, 0.0, 0.0], [0.0, 9.463, 0.0], [0.0, 0.0, 26.529]], "atoms": "Cu 0.00 0.00 0.00; N 0.00 -0.96 1.63; N 0.00 1.94 0.57; Ti 0.00 2.04 -1.47; Ti 0.00 -0.91 -2.38; Ti 0.00 0.91 2.48; Ti 0.00 -2.63 0.55; Ti -2.15 -0.98 1.63; Ti 2.15 -0.98 1.63; Ti -2.13 2.01 0.58; Ti 2.13 2.01 0.58; N 0.00 -2.80 -1.44; N -2.13 2.03 -1.43; N 2.13 2.03 -1.43; N -2.13 -0.92 -2.36; N 2.14 -0.92 -2.36; N -2.12 0.95 2.42; N 2.12 0.95 2.42; N 0.00 0.99 -3.27; N -2.11 -2.77 0.56; N 2.12 -2.77 0.56; Ti -2.11 -2.64 -1.44; Ti 2.11 -2.64 -1.44; Ti 0.00 -1.94 3.42; Ti -2.13 0.90 -3.22; Ti 2.13 0.90 -3.22; Ti 0.00 3.72 1.62; N 0.00 -0.01 4.35; N 0.00 2.84 3.38; N -2.11 -1.91 3.38; N 2.12 -1.91 3.38; N 0.00 -3.78 2.36; N 0.00 3.82 -2.36; N -2.11 3.76 1.47; N 2.11 3.76 1.47; N -4.23 -0.95 1.47; N 0.00 -1.88 -4.23; N -4.23 1.94 0.55; Ti -2.12 0.02 4.35; Ti 2.12 0.02 4.35; Ti -2.12 2.81 3.41; Ti 2.12 2.81 3.41; Ti -4.23 0.87 2.37; Ti -4.23 2.09 -1.45; Ti 0.00 -3.80 -3.21; Ti -2.09 3.77 -2.49; Ti 2.10 3.77 -2.49; Ti -2.11 -3.86 2.34; Ti 2.11 -3.86 2.34; Ti -4.23 -0.97 -2.49; Ti -4.23 -2.68 0.59; Ti -2.08 -1.89 -4.26; Ti 2.09 -1.89 -4.26; Ti 0.00 2.85 -4.27; Ti 0.00 0.05 -5.17; N -4.23 -2.72 -1.41; N -2.12 -3.74 -3.24; N 2.12 -3.74 -3.24; N -4.23 0.99 -3.24; N -2.11 2.86 -4.23; N 2.12 2.86 -4.23; N -2.11 0.03 -5.17; N 2.12 0.03 -5.17; Ti 0.00 1.92 5.27; Ti -4.23 -1.94 3.41; Ti -4.23 3.73 1.63; N 0.00 -2.84 5.31; N -2.12 1.90 5.31; N 2.12 1.90 5.31; N -4.23 -0.01 4.32; N -4.23 2.83 3.37; N -4.23 3.82 -2.33; N -4.23 -3.79 2.38; N -4.23 -1.87 -4.23; Ti 0.00 -0.94 6.23; Ti -2.12 -2.83 5.25; Ti 2.13 -2.83 5.25; Ti 0.00 -4.72 4.33; N 0.00 1.92 -6.16; Ti -4.23 -3.83 -3.21; N -2.11 -0.95 6.23; N 2.12 -0.95 6.23; Ti -4.23 2.85 -4.26; Ti -4.23 0.06 -5.18; Ti 0.00 -2.80 -6.11; N -2.11 4.73 4.31; Ti -2.11 1.94 -6.10; N 2.12 4.73 4.31; Ti 2.11 1.94 -6.10; N 0.00 -4.71 -5.18; Ti -4.23 1.92 5.26; N -2.11 -2.81 -6.16; N 2.12 -2.81 -6.16; N 0.00 -0.92 -7.07; N 0.00 0.96 7.14; N 0.00 3.79 6.23; Ti -2.12 -4.67 -5.18; Ti 2.12 -4.67 -5.18; N -4.23 -2.84 5.30; Ti -2.12 -0.92 -7.07; Ti 2.12 -0.92 -7.07; Ti -2.12 0.94 7.19; Ti 2.12 0.94 7.19; Ti -4.23 -0.94 6.22; Ti -2.11 3.79 6.22; Ti 2.12 3.79 6.22; Ti -4.23 -4.70 4.33; N -4.23 1.92 -6.15; Ti -4.23 -2.80 -6.10; Ti 0.00 3.81 -7.08; Ti 0.00 0.96 -8.03; Ti 0.00 -3.79 7.18; N -4.23 -4.70 -5.17; N -4.23 -0.92 -7.07; N -2.11 3.81 -7.07; N 2.12 3.81 -7.07; N -2.11 0.97 -7.98; N 2.12 0.97 -7.98; N 0.00 -1.88 8.12; N -2.11 -3.78 7.13; N 2.12 -3.78 7.13; N -4.23 0.96 7.13; N -4.23 3.79 6.22; Ti 0.00 2.81 8.11; Ti -2.11 -1.92 8.10; Ti 2.12 -1.92 8.10; N 0.00 -3.76 -7.99; N -2.11 2.85 8.12; N 2.12 2.85 8.12; Ti 0.00 0.04 9.03; Ti -4.23 3.81 -7.07; Ti -2.11 -3.77 -8.03; Ti 2.12 -3.77 -8.03; Ti -4.23 0.96 -8.03; Ti 0.00 -1.90 -8.95; Ti -4.23 -3.79 7.18; N -2.11 0.02 9.06; N 2.12 0.02 9.06; N -4.23 -1.88 8.12; N -2.11 -1.87 -8.97; N 2.12 -1.87 -8.97; N 0.00 2.86 -8.97; Ti -4.23 2.81 8.10; Ti -2.11 2.83 -8.95; Ti 2.12 2.83 -8.95; N -4.23 -3.76 -7.98; N 0.00 0.03 -9.91; Ti -4.23 0.04 9.03; Ti -4.23 -1.90 -8.95; Ti -2.11 0.05 -9.87; Ti 2.12 0.05 -9.87; N 0.00 -4.71 9.06; N 0.00 1.90 10.04; N -4.23 2.87 -8.97; Ti -2.11 -4.69 9.03; Ti 2.12 -4.69 9.03; Ti 0.00 -2.74 10.08; Ti -2.11 2.00 10.07; Ti 2.12 2.00 10.07; N -2.11 -2.83 10.04; N 2.12 -2.83 10.04; N -4.23 0.03 -9.91; Ti 0.00 -4.68 -9.87; N 0.00 -0.92 10.96; Ti -2.11 -0.88 10.80; Ti 2.12 -0.88 10.80; N -4.23 -4.71 9.06; N -4.23 1.90 10.04; Ti 0.00 2.00 -10.92; N -2.11 -4.70 -9.91; N 2.12 -4.70 -9.91; N 0.00 -2.82 -10.89; N -2.11 1.91 -10.88; N 2.12 1.91 -10.88; Ti -4.23 -2.74 10.08; Ti -2.11 -2.73 -10.92; Ti 2.12 -2.73 -10.92; Ti 0.00 3.85 10.81; Ti 0.00 -0.88 -11.65; Ti -4.23 -4.68 -9.87; N -4.23 -0.92 10.96; N -2.11 3.81 10.96; N 2.12 3.81 10.96; Ti 0.00 0.81 11.83; Ti -4.23 2.00 -10.92; N -4.23 -2.82 -10.88; N -2.11 -0.92 -11.81; N 2.12 -0.92 -11.81; N -2.11 0.90 11.86; N 2.12 0.90 11.86; Ti -4.23 3.85 10.80; N 0.00 3.81 -11.81; Ti -4.23 -0.88 -11.65; Ti -2.11 3.85 -11.65; Ti 2.12 3.85 -11.65; N 0.00 -3.84 11.86; Ti -4.23 0.81 11.83; Ti -2.11 -3.92 11.83; Ti 2.12 -3.92 11.83; N 0.00 0.90 -12.70; Ti -2.11 0.81 -12.67; Ti 2.12 0.81 -12.67; N -4.23 3.81 -11.81; N -4.23 -3.84 11.86; Ti 0.00 -3.92 -12.67; N -4.23 0.90 -12.70; N -2.11 -3.84 -12.70; N 2.12 -3.84 -12.70; Ti -4.23 -3.92 -12.67"}, "run_times": ["relaxations with the learned potential PET-MAD, which propose the guest's sites, 4 runs (128 to 208 atoms): 90 to 579 s each on 16 vCPUs (AMD EPYC).", "r²SCAN relaxation, 6 runs (128 to 209 atoms): 110 to 607 s each on 8 vCPUs (AMD EPYC, AMD EPYC 9755).", "r²SCAN single point, with a search for lower electronic states, in the DFT code (128 atoms): 31 s on one H200.", "r²SCAN single point, with a search for lower electronic states, in the DFT code, 4 runs (128 to 209 atoms): 316 to 3,373 s each on 16 vCPUs (AMD EPYC, Intel Xeon).", "PBEsol stresses of the perfect crystal, for its lattice, in the DFT code (2 atoms): 5 s on 16 vCPUs (AMD EPYC).", "PBEsol single point, with a search for lower electronic states, in the DFT code, 3 runs (129 to 209 atoms): 200 to 1,043 s each on 16 vCPUs (AMD EPYC, Intel Xeon).", "PBEsol single point, with a search for lower electronic states, in the DFT code (128 atoms): 26 s on one H200.", "RPBE stresses of the perfect crystal, for its lattice, in the DFT code (2 atoms): 5 s on 16 vCPUs (AMD EPYC).", "RPBE single point, with a search for lower electronic states, in the DFT code, 3 runs (129 to 209 atoms): 220 to 2,389 s each on 16 vCPUs (AMD EPYC, Intel Xeon).", "RPBE single point, with a search for lower electronic states, in the DFT code (128 atoms): 25 s on one H200.", "r²SCAN relaxation, 2 runs (208 to 433 atoms): 23 to 33 s each on one H100.", "r²SCAN relaxation, 3 runs (208 to 209 atoms): 651 to 822 s each on 16 vCPUs (AMD EPYC, Intel Xeon).", "r²SCAN single point, with a search for lower electronic states, in the DFT code, in which at least one calculation stopped for want of memory: 200 s on 16 vCPUs (AMD EPYC 9755).", "r²SCAN single point, with a search for lower electronic states, in the DFT code, 5 runs (129 to 433 atoms): 32 to 189 s each on one H100.", "PBEsol single point, with a search for lower electronic states, in the DFT code, 2 runs (208 to 209 atoms): 48 to 50 s each on one H100.", "RPBE single point, with a search for lower electronic states, in the DFT code, 2 runs (208 to 209 atoms): 40 to 48 s each on one H100."]}